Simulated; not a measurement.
{"formula": "BaRu6O12", "space_group": "P4/n", "property": "orbital make-up of the electronic states", "method": {"name": "r²SCAN, with Löwdin's projections of the states", "program": "our DFT code", "known_error": "In our tests on 61 crystals, our DFT code and VASP agreed within 0.05 eV on a centre and 1 point on a share nine times in ten, but another choice of orbitals often changes a share by 10 to 60% of itself, and typically moves a centre by 0.1 eV, or by 0.3 for an early metal's d and 0.7 for a metal's p."}, "notes": ["Our DFT code projects the states on free atoms' orbitals, made orthogonal by Löwdin's method, and our own script averages over energy, so counts and shares are approximate.", "A shell's centre is the mean energy of the middle 80% of its filled states, over all its element's atoms, and its marks are the means around their 10% and 90% points. Its count includes its share of the bonds, so a formally empty shell has one too.", "What a shell has below the lowest energy that is counted, as in the 2s bands of N, O and F, is left out, so its count can be short.", "Energies are from the Fermi level, and states are counted down to −12 eV, or −17 for Ba 5p. A shell may have gaps between its marks, so its centre is a mean and needn't be a level. Weight in a distant band can pull a mark far out, and the centre too.", "Densities of states are of both spins, and are converged to about 5%, except beside narrow peaks and in dips. Those at the Fermi level are averaged over about 0.1 eV, so beside a steep edge they take in its tail.", "The rest of the states lies in shells that aren't named, such as most elements' outer s, or in no orbital, as between the atoms. Most metals' empty p shells aren't projected on, so their neighbours' counts and shares take in part of that weight.", "The empty d shell of Ba is projected on for the shares, and not for the counts.", "The d shell of Ba is wide enough to take in part of the neighbours' states, so its weight at the Fermi level can be too high.", "These states are calculated without spin–orbit coupling, which would split Ba 5p.", "The remaining notes are on the crystal's structure and ground state.", "Without a U, r²SCAN can turn an insulating oxide or halide with moments into a metal.", "r²SCAN can give a metal moments that are too large, or that the real one lacks, and can choose the wrong order."], "caution": "The crystal's structure or ground state is in some doubt; see the notes after the results.", "structure": {"origin_choice": 2, "cell": {"a": 9.883, "c": 9.452}, "sites": [["Ba", "2c", 0.25, 0.25, 0.1254], ["Ba", "2c", 0.25, 0.25, 0.7055], ["Ru", "8g", 0.0816, 0.6008, 0.9171], ["Ru", "8g", 0.08, 0.6053, 0.5829], ["Ru", "8g", 0.0817, 0.6037, 0.2502], ["O", "8g", 0.0515, 0.4006, 0.2487], ["O", "8g", 0.0517, 0.4008, 0.5843], ["O", "8g", 0.0543, 0.3965, 0.9168], ["O", "8g", 0.0892, 0.7947, 0.9163], ["O", "8g", 0.0906, 0.7969, 0.2503], ["O", "8g", 0.0927, 0.7975, 0.5832]], "relaxed_in": "r²SCAN", "starting_structure": "a calculated one from the Materials Project"}, "values": {"filled_shells": {"Ba 5p": {"electrons_per_atom": 5.9, "centre_eV": -12.83, "lower_mark_eV": -13.0, "upper_mark_eV": -12.2}, "Ru 4d": {"electrons_per_atom": 6.1, "centre_eV": -3.22, "lower_mark_eV": -7.4, "upper_mark_eV": -0.5}, "O 2p": {"electrons_per_atom": 4.8, "centre_eV": -5.11, "lower_mark_eV": -7.4, "upper_mark_eV": -2.3}}, "states_at_the_fermi_level_per_eV_per_atom": 0.3, "mean_states_per_eV_per_atom_in_ranges_from_the_fermi_level": {"−1.5 to 0 eV": 0.74, "−0.3 to 0 eV": 0.27, "0 to 0.3 eV": 0.36, "0 to 1.5 eV": 0.35}, "shares_at_the_fermi_level_percent": {"Ru 4d": 77, "O 2p": 21, "the rest": 2}, "states_at_the_fermi_level_per_eV_per_atom_of_its_element": {"Ba 5d": 0.024, "Ru 4d": 0.72, "O 2p": 0.096}}, "ground_state": {"method": "r²SCAN", "program": "our DFT code", "energy_above_hull_meV_per_atom": 13, "magnetic_order": "antiferromagnetic"}, "notes_on_the_results": {"notes": ["Within 1.5 eV of the Fermi level the density of states, per eV and atom and averaged over about 0.1 eV, is highest (0.95) at −0.55 eV. It stays above half of that from −1.68 to −0.33 eV, which reaches beyond those 1.5 eV. Within 1.5 eV of the Fermi level it is lowest (0.000) at the upper end of that range.", "The remaining notes are on the crystal's structure and ground state.", "The ground state leaves out spin–orbit coupling, which is strong on Ru, and can change or remove the moments, and with them the order and any gap."]}, "run_times": {"this_property": ["Our DFT code, r²SCAN single point with density of states, 2 runs (76 atoms, 4×4×4 k-mesh, 7×7×7 k-mesh for the density of states, spin-polarised): 36 min each on 16 vCPUs (AMD EPYC).", "Of these, the runs added for the analysis of the shells (methods run: r²SCAN) used 9.5 vCPU-hours.", "Of these, the runs added for the analysis of the Fermi level (methods run: r²SCAN) used 9.6 vCPU-hours.", "A calculation may also rest on runs that weren't added for it."]}}